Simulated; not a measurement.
{"material": "amorphous MgTiO₃ on GaN", "family": "amorphous insulators on GaN and silicon carbide", "design": {"channel": "GaN", "host": "Mg", "guest": "Ti", "share": 0.5, "nitrogen": 0}, "what": "one periodic stack of amorphous MgTiO₃ and GaN(0001), with two interfaces", "formula": "Ga120Mg24Ti24H18N120O81", "method": "Quenched from the melt with the learned potential PET-MAD, and partly relaxed in r²SCAN with the channel's inner planes held. The barriers use this stack's line-up, HSE06 edges for the channel, and dielectric-dependent PBE0 edges for the vibrating glass. The channel is two mirrored halves, whose backs are capped with hydrogen and face each other across a gap.", "check_against_measurements": {"summary": "Barriers for holes were compared with 18 photoemission values from three groups, mostly of simple oxides on GaN. A change of insulator within one group's values was 0.63 eV off, against 1.03 eV for predicting no change, but among the metal oxides alone it was hardly better than predicting no change. Barriers for electrons failed the same check (1.6 eV off, no better than no change), and oxynitrides, the interface's own dipole and the other properties are unchecked.", "properties": {"barrier for holes": {"bar": "missed, with an error in a change of 0.63 eV, where 0.5 was allowed and predicting no change gives 1.03", "least_change_taken_as_resolved": "0.65 eV"}}, "failed": {"barrier for electrons": "an error in a change of 1.63 eV, against a bar of 0.50 and 1.60 for predicting no change"}}, "known_limit": "Against 12 measured cases on GaN and SiC, ten of this method's conduction edges were within about 0.8 eV, as often high as low. MgO's was about 3 eV too low, and that of an oxide of Al and Ti 1.5 eV too high. So a change in the barrier for electrons between insulators was no better than predicting none.", "caveats": ["By our own rule, a cell is partly crystallised if its cations' strongest Bragg peak is over half a perfect crystal's. Glassy ones have 0.15 to 0.4 of it, and some lie between.", "The hybrid's gaps of these glasses can miss those of real films by about 2 eV either way. Silica's is 9.9 eV against a measured 8.9 (Afanas'ev and Stesmans, 2000), and MgO's barriers on GaN are 2.3 eV for holes and 0.1 for electrons, against a measured 1.2 and 2.8 (Supardan and colleagues, 2019)."], "against_photoemission": "This very pair wasn't compared. In the check's MgO on GaN, the insulator's conduction edge over the channel's valence edge is 2.91 eV below one group's measured value, and the barrier for holes is 1.12 eV above one group's measured value. In the check's TiO₂ on GaN, the insulator's conduction edge over the channel's valence edge is 0.53 eV above one group's measured value, and the barrier for holes is 0.34 eV above one group's measured value. This design may miss by another amount.", "quench_ps": 13.8, "partly_crystallised": false, "strongest_bragg_peak_of_the_cations": 0.372, "barriers_ev": {"electrons": 0.789, "holes": 1.292}, "r2scan_gap_at_one_k_point_ev": 1.821, "largest_force_left_ev_angstrom": 0.246, "structure_from_learned_potential": {"lattice_angstrom": [[9.567, 5.524, 0.0], [-9.567, 5.524, 0.0], [0.0, 0.0, 46.18]], "sites_fractional": [["Ga", 0.0021, 0.4983, 0.6096], ["Ga", 0.1679, 0.8305, 0.6061], ["Ga", 0.9967, 0.9989, 0.6069], ["Ga", 0.1676, 0.334, 0.6088], ["Ga", 0.3339, 0.6663, 0.6069], ["Ga", 0.3387, 0.1696, 0.6068], ["Ga", 0.503, 0.5014, 0.6065], ["Ga", 0.6683, 0.8335, 0.6074], ["Ga", 0.4982, 0.9986, 0.6069], ["Ga", 0.6684, 0.3357, 0.6076], ["Ga", 0.8356, 0.6684, 0.6078], ["Ga", 0.8349, 0.1675, 0.6088], ["N", 0.1661, 0.6633, 0.5934], ["N", 0.3331, 0.9998, 0.5929], ["N", 0.1673, 0.1668, 0.5943], ["N", 0.3341, 0.4992, 0.5939], ["N", 0.5012, 0.8329, 0.5934], ["N", 0.5032, 0.3354, 0.5929], ["N", 0.6695, 0.6682, 0.5932], ["N", 0.8323, 0.0011, 0.5933], ["N", 0.6672, 0.1675, 0.5944], ["N", 0.8369, 0.5014, 0.5944], ["N", 0.0014, 0.8339, 0.5934], ["N", 0.0012, 0.3331, 0.5942], ["Ga", 0.1661, 0.6655, 0.5513], ["Ga", 0.3333, 0.0, 0.551], ["Ga", 0.1667, 0.167, 0.5518], ["Ga", 0.3331, 0.4995, 0.5515], ["Ga", 0.5003, 0.8332, 0.5513], ["Ga", 0.5007, 0.3336, 0.551], ["Ga", 0.6674, 0.6671, 0.5512], ["Ga", 0.8331, 0.0004, 0.5513], ["Ga", 0.6671, 0.1669, 0.5518], ["Ga", 0.8343, 0.5003, 0.5519], ["Ga", 1.0, 0.8333, 0.5513], ["Ga", 0.0002, 0.3335, 0.552], ["N", 0.0, 0.5, 0.5375], ["N", 0.1667, 0.8333, 0.5375], ["N", 0.0, 0.0, 0.5375], ["N", 0.1667, 0.3333, 0.5375], ["N", 0.3333, 0.6667, 0.5375], ["N", 0.3333, 0.1667, 0.5375], ["N", 0.5, 0.5, 0.5375], ["N", 0.6667, 0.8333, 0.5375], ["N", 0.5, 0.0, 0.5375], ["N", 0.6667, 0.3333, 0.5375], ["N", 0.8333, 0.6667, 0.5375], ["N", 0.8333, 0.1667, 0.5375], ["Ga", 0.0, 0.5, 0.4951], ["Ga", 0.1667, 0.8333, 0.4951], ["Ga", 0.0, 0.0, 0.4951], ["Ga", 0.1667, 0.3333, 0.4951], ["Ga", 0.3333, 0.6667, 0.4951], ["Ga", 0.3333, 0.1667, 0.4951], ["Ga", 0.5, 0.5, 0.4951], ["Ga", 0.6667, 0.8333, 0.4951], ["Ga", 0.5, 0.0, 0.4951], ["Ga", 0.6667, 0.3333, 0.4951], ["Ga", 0.8333, 0.6667, 0.4951], ["Ga", 0.8333, 0.1667, 0.4951], ["N", 0.1667, 0.6667, 0.4812], ["N", 0.3333, 1.0, 0.4812], ["N", 0.1667, 0.1667, 0.4812], ["N", 0.3333, 0.5, 0.4812], ["N", 0.5, 0.8333, 0.4812], ["N", 0.5, 0.3333, 0.4812], ["N", 0.6667, 0.6667, 0.4812], ["N", 0.8333, 1.0, 0.4812], ["N", 0.6667, 0.1667, 0.4812], ["N", 0.8333, 0.5, 0.4812], ["N", 0.0, 0.8333, 0.4812], ["N", 1.0, 0.3333, 0.4812], ["Ga", 0.1667, 0.6667, 0.4389], ["Ga", 0.3333, 1.0, 0.4389], ["Ga", 0.1667, 0.1667, 0.4389], ["Ga", 0.3333, 0.5, 0.4389], ["Ga", 0.5, 0.8333, 0.4389], ["Ga", 0.5, 0.3333, 0.4389], ["Ga", 0.6667, 0.6667, 0.4389], ["Ga", 0.8333, 1.0, 0.4389], ["Ga", 0.6667, 0.1667, 0.4389], ["Ga", 0.8333, 0.5, 0.4389], ["Ga", 0.0, 0.8333, 0.4389], ["Ga", 1.0, 0.3333, 0.4389], ["N", 0.0, 0.5, 0.425], ["N", 0.1667, 0.8333, 0.425], ["N", 0.0, 0.0, 0.425], ["N", 0.1667, 0.3333, 0.425], ["N", 0.3333, 0.6667, 0.425], ["N", 0.3333, 0.1667, 0.425], ["N", 0.5, 0.5, 0.425], ["N", 0.6667, 0.8333, 0.425], ["N", 0.5, 0.0, 0.425], ["N", 0.6667, 0.3333, 0.425], ["N", 0.8333, 0.6667, 0.425], ["N", 0.8333, 0.1667, 0.425], ["Ga", 0.0, 0.5, 0.3826], ["Ga", 0.1667, 0.8333, 0.3826], ["Ga", 0.0, 0.0, 0.3826], ["Ga", 0.1667, 0.3333, 0.3826], ["Ga", 0.3333, 0.6667, 0.3826], ["Ga", 0.3333, 0.1667, 0.3826], ["Ga", 0.5, 0.5, 0.3826], ["Ga", 0.6667, 0.8333, 0.3826], ["Ga", 0.5, 0.0, 0.3826], ["Ga", 0.6667, 0.3333, 0.3826], ["Ga", 0.8333, 0.6667, 0.3826], ["Ga", 0.8333, 0.1667, 0.3826], ["N", 0.1667, 0.6667, 0.3688], ["N", 0.3333, 1.0, 0.3688], ["N", 0.1667, 0.1667, 0.3688], ["N", 0.3333, 0.5, 0.3688], ["N", 0.5, 0.8333, 0.3688], ["N", 0.5, 0.3333, 0.3688], ["N", 0.6667, 0.6667, 0.3688], ["N", 0.8333, 1.0, 0.3688], ["N", 0.6667, 0.1667, 0.3688], ["N", 0.8333, 0.5, 0.3688], ["N", 0.0, 0.8333, 0.3688], ["N", 1.0, 0.3333, 0.3688], ["H", 0.3333, 1.0, 0.3467], ["H", 0.1667, 0.1667, 0.3467], ["H", 0.3333, 0.5, 0.3467], ["H", 0.5, 0.8333, 0.3467], ["H", 0.6667, 0.6667, 0.3467], ["H", 0.6667, 0.1667, 0.3467], ["H", 0.8333, 0.5, 0.3467], ["H", 0.0, 0.8333, 0.3467], ["H", 1.0, 0.3333, 0.3467], ["Ga", 0.006, 0.5052, 0.0007], ["Ga", 0.1672, 0.8367, 0.0006], ["Ga", 0.0019, 0.0021, 0.9991], ["Ga", 0.1685, 0.3394, 0.9999], ["Ga", 0.3331, 0.6696, 0.0018], ["Ga", 0.3333, 0.1714, 0.0014], ["Ga", 0.5047, 0.5086, 0.0003], ["Ga", 0.6705, 0.8397, 0.9991], ["Ga", 0.503, 0.0043, 0.0007], ["Ga", 0.6711, 0.3397, 0.0021], ["Ga", 0.8366, 0.6727, 0.0004], ["Ga", 0.84, 0.1738, 0.9991], ["N", 0.1684, 0.6722, 0.0152], ["N", 0.3353, 0.0039, 0.0138], ["N", 0.1668, 0.1705, 0.0135], ["N", 0.336, 0.5037, 0.0144], ["N", 0.5027, 0.8378, 0.0135], ["N", 0.502, 0.3393, 0.014], ["N", 0.6712, 0.674, 0.0141], ["N", 0.8368, 0.0053, 0.013], ["N", 0.6712, 0.1708, 0.0138], ["N", 0.8374, 0.5057, 0.0139], ["N", 0.0022, 0.8377, 0.0144], ["N", 0.0032, 0.3382, 0.0146], ["Ga", 0.1666, 0.6672, 0.0568], ["Ga", 0.3334, 0.0, 0.0563], ["Ga", 0.1661, 0.167, 0.056], ["Ga", 0.3335, 0.4999, 0.0564], ["Ga", 0.5008, 0.8339, 0.0561], ["Ga", 0.5002, 0.3345, 0.0565], ["Ga", 0.6674, 0.6679, 0.0562], ["Ga", 0.834, 0.0008, 0.0556], ["Ga", 0.6679, 0.167, 0.0562], ["Ga", 0.8345, 0.5013, 0.0564], ["Ga", 0.0003, 0.834, 0.0563], ["Ga", 0.0004, 0.3338, 0.0564], ["N", 0.0, 0.5, 0.0701], ["N", 0.1667, 0.8333, 0.0701], ["N", 0.0, 0.0, 0.0701], ["N", 0.1667, 0.3333, 0.0701], ["N", 0.3333, 0.6667, 0.0701], ["N", 0.3333, 0.1667, 0.0701], ["N", 0.5, 0.5, 0.0701], ["N", 0.6667, 0.8333, 0.0701], ["N", 0.5, 0.0, 0.0701], ["N", 0.6667, 0.3333, 0.0701], ["N", 0.8333, 0.6667, 0.0701], ["N", 0.8333, 0.1667, 0.0701], ["Ga", 0.0, 0.5, 0.1125], ["Ga", 0.1667, 0.8333, 0.1125], ["Ga", 0.0, 0.0, 0.1125], ["Ga", 0.1667, 0.3333, 0.1125], ["Ga", 0.3333, 0.6667, 0.1125], ["Ga", 0.3333, 0.1667, 0.1125], ["Ga", 0.5, 0.5, 0.1125], ["Ga", 0.6667, 0.8333, 0.1125], ["Ga", 0.5, 0.0, 0.1125], ["Ga", 0.6667, 0.3333, 0.1125], ["Ga", 0.8333, 0.6667, 0.1125], ["Ga", 0.8333, 0.1667, 0.1125], ["N", 0.1667, 0.6667, 0.1263], ["N", 0.3333, 1.0, 0.1263], ["N", 0.1667, 0.1667, 0.1263], ["N", 0.3333, 0.5, 0.1263], ["N", 0.5, 0.8333, 0.1263], ["N", 0.5, 0.3333, 0.1263], ["N", 0.6667, 0.6667, 0.1263], ["N", 0.8333, 1.0, 0.1263], ["N", 0.6667, 0.1667, 0.1263], ["N", 0.8333, 0.5, 0.1263], ["N", 0.0, 0.8333, 0.1263], ["N", 1.0, 0.3333, 0.1263], ["Ga", 0.1667, 0.6667, 0.1687], ["Ga", 0.3333, 1.0, 0.1687], ["Ga", 0.1667, 0.1667, 0.1687], ["Ga", 0.3333, 0.5, 0.1687], ["Ga", 0.5, 0.8333, 0.1687], ["Ga", 0.5, 0.3333, 0.1687], ["Ga", 0.6667, 0.6667, 0.1687], ["Ga", 0.8333, 1.0, 0.1687], ["Ga", 0.6667, 0.1667, 0.1687], ["Ga", 0.8333, 0.5, 0.1687], ["Ga", 0.0, 0.8333, 0.1687], ["Ga", 1.0, 0.3333, 0.1687], ["N", 0.0, 0.5, 0.1826], ["N", 0.1667, 0.8333, 0.1826], ["N", 0.0, 0.0, 0.1826], ["N", 0.1667, 0.3333, 0.1826], ["N", 0.3333, 0.6667, 0.1826], ["N", 0.3333, 0.1667, 0.1826], ["N", 0.5, 0.5, 0.1826], ["N", 0.6667, 0.8333, 0.1826], ["N", 0.5, 0.0, 0.1826], ["N", 0.6667, 0.3333, 0.1826], ["N", 0.8333, 0.6667, 0.1826], ["N", 0.8333, 0.1667, 0.1826], ["Ga", 0.0, 0.5, 0.225], ["Ga", 0.1667, 0.8333, 0.225], ["Ga", 0.0, 0.0, 0.225], ["Ga", 0.1667, 0.3333, 0.225], ["Ga", 0.3333, 0.6667, 0.225], ["Ga", 0.3333, 0.1667, 0.225], ["Ga", 0.5, 0.5, 0.225], ["Ga", 0.6667, 0.8333, 0.225], ["Ga", 0.5, 0.0, 0.225], ["Ga", 0.6667, 0.3333, 0.225], ["Ga", 0.8333, 0.6667, 0.225], ["Ga", 0.8333, 0.1667, 0.225], ["N", 0.1667, 0.6667, 0.2388], ["N", 0.3333, 1.0, 0.2388], ["N", 0.1667, 0.1667, 0.2388], ["N", 0.3333, 0.5, 0.2388], ["N", 0.5, 0.8333, 0.2388], ["N", 0.5, 0.3333, 0.2388], ["N", 0.6667, 0.6667, 0.2388], ["N", 0.8333, 1.0, 0.2388], ["N", 0.6667, 0.1667, 0.2388], ["N", 0.8333, 0.5, 0.2388], ["N", 0.0, 0.8333, 0.2388], ["N", 1.0, 0.3333, 0.2388], ["H", 0.3333, 1.0, 0.2609], ["H", 0.1667, 0.1667, 0.2609], ["H", 0.3333, 0.5, 0.2609], ["H", 0.5, 0.8333, 0.2609], ["H", 0.6667, 0.6667, 0.2609], ["H", 0.6667, 0.1667, 0.2609], ["H", 0.8333, 0.5, 0.2609], ["H", 0.0, 0.8333, 0.2609], ["H", 1.0, 0.3333, 0.2609], ["O", 0.5086, 0.7028, 0.9156], ["O", 0.0849, 0.3129, 0.7658], ["Ti", 0.5052, 0.1847, 0.9474], ["O", 0.6581, 0.16, 0.6931], ["O", 0.2912, 0.7203, 0.7594], ["Mg", 0.5104, 0.6934, 0.8329], ["Ti", 0.5842, 0.4448, 0.8351], ["O", 0.1715, 0.8267, 0.6463], ["O", 0.746, 0.205, 0.8529], ["Mg", 0.5001, 0.1589, 0.6709], ["O", 0.5129, 0.5043, 0.6465], ["O", 0.0388, 0.2258, 0.9121], ["O", 0.5525, 0.7045, 0.7425], ["Ti", 0.4621, 0.7279, 0.7728], ["O", 0.9823, 0.6317, 0.7486], ["O", 0.3167, 0.9677, 0.6939], ["Mg", 0.016, 0.5355, 0.8887], ["O", 0.1482, 0.8178, 0.9603], ["O", 0.1645, 0.5192, 0.9132], ["O", 0.5191, 0.8477, 0.8593], ["O", 0.5234, 0.2239, 0.9093], ["O", 0.6438, 0.6271, 0.8438], ["Ti", 0.051, 0.6986, 0.8417], ["Mg", 0.217, 0.3924, 0.8827], ["Ti", 0.4996, 0.3769, 0.8955], ["Mg", 0.3767, 0.8886, 0.7296], ["O", 0.6849, 0.1752, 0.7959], ["Mg", 0.3352, 0.5163, 0.9398], ["O", 0.825, 0.8109, 0.9153], ["O", 0.5211, 0.3782, 0.6932], ["O", 0.3479, 0.5776, 0.8651], ["O", 0.0117, 0.507, 0.9607], ["O", 0.6893, 0.4179, 0.806], ["Ti", 0.2683, 0.2458, 0.833], ["O", 0.4834, 0.8408, 0.6934], ["O", 0.8877, 0.9984, 0.8718], ["O", 0.2136, 0.9072, 0.7462], ["O", 0.8105, 0.9649, 0.6933], ["O", 0.1646, 0.1852, 0.7983], ["Mg", 0.0004, 0.1618, 0.6698], ["O", 0.1952, 0.0815, 0.8513], ["O", 0.6704, 0.8501, 0.9588], ["O", 0.8694, 0.0928, 0.8093], ["O", 0.3088, 0.665, 0.9623], ["O", 0.1718, 0.347, 0.9599], ["Ti", 0.3654, 0.7324, 0.8793], ["O", 0.17, 0.3351, 0.6492], ["Mg", 0.8587, 0.0297, 0.916], ["Mg", 0.6633, 0.8976, 0.7256], ["Mg", 0.6634, 0.0079, 0.6686], ["O", 0.0038, 0.8494, 0.694], ["O", 0.6405, 0.3851, 0.8654], ["Mg", 0.1782, 0.1825, 0.9364], ["O", 0.6715, 0.8316, 0.6476], ["O", 0.9635, 0.7902, 0.86], ["Ti", 0.7821, 0.3199, 0.8222], ["O", 0.1891, 0.7108, 0.8649], ["Mg", 0.3344, 0.3248, 0.6707], ["O", 0.0999, 0.9861, 0.9091], ["Mg", 0.715, 0.0141, 0.862], ["Mg", 0.5449, 0.9027, 0.932], ["Ti", 0.3344, 0.825, 0.6706], ["Mg", 0.4986, 0.6677, 0.6686], ["Ti", 0.1438, 0.7461, 0.7666], ["O", 0.5129, 0.5495, 0.9612], ["O", 0.432, 0.32, 0.8088], ["Mg", 0.7055, 0.2297, 0.8928], ["O", 0.6913, 0.0437, 0.9053], ["Ti", 0.1881, 0.6932, 0.9383], ["O", 0.1019, 0.0745, 0.7437], ["Mg", 0.006, 0.6646, 0.6702], ["Ti", 0.8249, 0.8314, 0.6732], ["Ti", 0.5335, 0.3475, 0.7718], ["Ti", 0.8207, 0.5005, 0.7328], ["Mg", 0.9448, 0.2699, 0.7356], ["O", 0.6637, 0.4965, 0.7478], ["O", 0.1855, 0.1333, 0.6912], ["O", 0.3378, 0.8115, 0.9156], ["O", 0.668, 0.3463, 0.6481], ["Ti", 0.6581, 0.4946, 0.6697], ["O", 0.8054, 0.0797, 0.749], ["O", 0.8741, 0.3767, 0.913], ["O", 0.3485, 0.1704, 0.6465], ["O", 0.0191, 0.9911, 0.9593], ["Ti", 0.1485, 0.9867, 0.7158], ["O", 0.5998, 0.8569, 0.8001], ["Mg", 0.8434, 0.5064, 0.9409], ["O", 0.9573, 0.3731, 0.8095], ["O", 0.4072, 0.3688, 0.8602], ["Ti", 0.0348, 0.9728, 0.8721], ["O", 0.4864, 0.9859, 0.6469], ["O", 0.346, 0.1779, 0.9605], ["O", 0.1856, 0.6631, 0.6901], ["O", 0.8169, 0.3425, 0.7406], ["O", 0.0241, 0.3374, 0.696], ["O", 0.9237, 0.5237, 0.8501], ["O", 0.6432, 0.5424, 0.9089], ["O", 0.339, 0.3589, 0.9131], ["Ti", 0.9903, 0.8302, 0.9361], ["Ti", 0.7067, 0.0328, 0.7832], ["Mg", 0.8297, 0.3255, 0.6717], ["O", 0.5084, 0.2002, 0.7556], ["Ti", 0.0259, 0.2547, 0.8074], ["O", 0.6624, 0.3405, 0.9613], ["O", 0.4093, 0.5933, 0.7977], ["O", 0.836, 0.6731, 0.6482], ["O", 0.8374, 0.6761, 0.96], ["O", 0.5496, 0.9572, 0.7518], ["Mg", 0.1722, 0.0003, 0.6594], ["Mg", 0.5164, 0.5262, 0.7241], ["Mg", 0.7698, 0.6843, 0.878], ["O", 0.9871, 0.9887, 0.6472], ["O", 0.107, 0.7513, 0.8048], ["O", 0.3841, 0.3631, 0.752], ["O", 0.0051, 0.4933, 0.6497], ["O", 0.6734, 0.6673, 0.6905], ["O", 0.14, 0.3037, 0.8427], ["O", 0.0099, 0.6772, 0.9173], ["Mg", 0.6424, 0.1596, 0.7355], ["O", 0.8738, 0.1984, 0.9596], ["O", 0.3342, 0.5016, 0.6919], ["Ti", 0.9994, 0.3364, 0.9362], ["O", 0.3361, 0.6696, 0.6471], ["Ti", 0.6394, 0.6904, 0.936], ["Ti", 0.2001, 0.2412, 0.7608], ["Ti", 0.1739, 0.4904, 0.6771], ["O", 0.8275, 0.5105, 0.6927], ["O", 0.5104, 0.0292, 0.96], ["O", 0.8364, 0.1656, 0.6487]]}, "structure_after_r2scan": {"lattice_angstrom": [[9.567, 5.524, 0.0], [-9.567, 5.524, 0.0], [0.0, 0.0, 46.18]], "sites_fractional": [["Ga", 0.0013, 0.4968, 0.6093], ["Ga", 0.168, 0.8292, 0.6074], ["Ga", 0.9966, 0.9979, 0.6071], ["Ga", 0.1673, 0.3328, 0.6084], ["Ga", 0.3324, 0.6647, 0.6076], ["Ga", 0.3375, 0.1672, 0.6071], ["Ga", 0.5023, 0.5, 0.6061], ["Ga", 0.6682, 0.8319, 0.6066], ["Ga", 0.4961, 0.9964, 0.6077], ["Ga", 0.6675, 0.3345, 0.6074], ["Ga", 0.8348, 0.6669, 0.6078], ["Ga", 0.8339, 0.1661, 0.6082], ["N", 0.1658, 0.6629, 0.5937], ["N", 0.332, 0.9977, 0.5932], ["N", 0.1671, 0.1656, 0.5943], ["N", 0.3338, 0.4986, 0.5938], ["N", 0.5001, 0.8315, 0.5938], ["N", 0.5019, 0.3334, 0.5929], ["N", 0.6693, 0.6665, 0.593], ["N", 0.8326, 0.9999, 0.5932], ["N", 0.6654, 0.1654, 0.5945], ["N", 0.8362, 0.5002, 0.5943], ["N", 0.0016, 0.8328, 0.5939], ["N", 0.0009, 0.3319, 0.594], ["Ga", 0.1662, 0.6658, 0.5516], ["Ga", 0.3331, 0.9996, 0.5513], ["Ga", 0.1668, 0.1668, 0.5519], ["Ga", 0.333, 0.4998, 0.5515], ["Ga", 0.4999, 0.8332, 0.5516], ["Ga", 0.5004, 0.3332, 0.5511], ["Ga", 0.6674, 0.6668, 0.5511], ["Ga", 0.8334, 0.0004, 0.5513], ["Ga", 0.6665, 0.1665, 0.5519], ["Ga", 0.8342, 0.5002, 0.5519], ["Ga", 0.0003, 0.8332, 0.5516], ["Ga", 0.0002, 0.3335, 0.5519], ["N", 0.0, 0.5, 0.5375], ["N", 0.1667, 0.8333, 0.5375], ["N", 0.0, 0.0, 0.5375], ["N", 0.1667, 0.3333, 0.5375], ["N", 0.3333, 0.6667, 0.5375], ["N", 0.3333, 0.1667, 0.5375], ["N", 0.5, 0.5, 0.5375], ["N", 0.6667, 0.8333, 0.5375], ["N", 0.5, 0.0, 0.5375], ["N", 0.6667, 0.3333, 0.5375], ["N", 0.8333, 0.6667, 0.5375], ["N", 0.8333, 0.1667, 0.5375], ["Ga", 0.0, 0.5, 0.4951], ["Ga", 0.1667, 0.8333, 0.4951], ["Ga", 0.0, 0.0, 0.4951], ["Ga", 0.1667, 0.3333, 0.4951], ["Ga", 0.3333, 0.6667, 0.4951], ["Ga", 0.3333, 0.1667, 0.4951], ["Ga", 0.5, 0.5, 0.4951], ["Ga", 0.6667, 0.8333, 0.4951], ["Ga", 0.5, 0.0, 0.4951], ["Ga", 0.6667, 0.3333, 0.4951], ["Ga", 0.8333, 0.6667, 0.4951], ["Ga", 0.8333, 0.1667, 0.4951], ["N", 0.1667, 0.6667, 0.4812], ["N", 0.3333, 1.0, 0.4812], ["N", 0.1667, 0.1667, 0.4812], ["N", 0.3333, 0.5, 0.4812], ["N", 0.5, 0.8333, 0.4812], ["N", 0.5, 0.3333, 0.4812], ["N", 0.6667, 0.6667, 0.4812], ["N", 0.8333, 1.0, 0.4812], ["N", 0.6667, 0.1667, 0.4812], ["N", 0.8333, 0.5, 0.4812], ["N", 0.0, 0.8333, 0.4812], ["N", 1.0, 0.3333, 0.4812], ["Ga", 0.1667, 0.6667, 0.4389], ["Ga", 0.3333, 1.0, 0.4389], ["Ga", 0.1667, 0.1667, 0.4389], ["Ga", 0.3333, 0.5, 0.4389], ["Ga", 0.5, 0.8333, 0.4389], ["Ga", 0.5, 0.3333, 0.4389], ["Ga", 0.6667, 0.6667, 0.4389], ["Ga", 0.8333, 1.0, 0.4389], ["Ga", 0.6667, 0.1667, 0.4389], ["Ga", 0.8333, 0.5, 0.4389], ["Ga", 0.0, 0.8333, 0.4389], ["Ga", 1.0, 0.3333, 0.4389], ["N", 0.0, 0.5, 0.425], ["N", 0.1667, 0.8333, 0.425], ["N", 0.0, 0.0, 0.425], ["N", 0.1667, 0.3333, 0.425], ["N", 0.3333, 0.6667, 0.425], ["N", 0.3333, 0.1667, 0.425], ["N", 0.5, 0.5, 0.425], ["N", 0.6667, 0.8333, 0.425], ["N", 0.5, 0.0, 0.425], ["N", 0.6667, 0.3333, 0.425], ["N", 0.8333, 0.6667, 0.425], ["N", 0.8333, 0.1667, 0.425], ["Ga", 0.0, 0.5, 0.3826], ["Ga", 0.1667, 0.8333, 0.3826], ["Ga", 0.0, 0.0, 0.3826], ["Ga", 0.1667, 0.3333, 0.3826], ["Ga", 0.3333, 0.6667, 0.3826], ["Ga", 0.3333, 0.1667, 0.3826], ["Ga", 0.5, 0.5, 0.3826], ["Ga", 0.6667, 0.8333, 0.3826], ["Ga", 0.5, 0.0, 0.3826], ["Ga", 0.6667, 0.3333, 0.3826], ["Ga", 0.8333, 0.6667, 0.3826], ["Ga", 0.8333, 0.1667, 0.3826], ["N", 0.1667, 0.6667, 0.3688], ["N", 0.3333, 1.0, 0.3688], ["N", 0.1667, 0.1667, 0.3688], ["N", 0.3333, 0.5, 0.3688], ["N", 0.5, 0.8333, 0.3688], ["N", 0.5, 0.3333, 0.3688], ["N", 0.6667, 0.6667, 0.3688], ["N", 0.8333, 1.0, 0.3688], ["N", 0.6667, 0.1667, 0.3688], ["N", 0.8333, 0.5, 0.3688], ["N", 0.0, 0.8333, 0.3688], ["N", 1.0, 0.3333, 0.3688], ["H", 0.3333, 1.0, 0.3467], ["H", 0.1667, 0.1667, 0.3467], ["H", 0.3333, 0.5, 0.3467], ["H", 0.5, 0.8333, 0.3467], ["H", 0.6667, 0.6667, 0.3467], ["H", 0.6667, 0.1667, 0.3467], ["H", 0.8333, 0.5, 0.3467], ["H", 0.0, 0.8333, 0.3467], ["H", 1.0, 0.3333, 0.3467], ["Ga", 0.003, 0.501, 0.0007], ["Ga", 0.1639, 0.8329, 0.0003], ["Ga", 0.9984, 0.9975, 0.9987], ["Ga", 0.1651, 0.3353, 0.9996], ["Ga", 0.3298, 0.666, 0.0013], ["Ga", 0.3301, 0.1679, 0.0012], ["Ga", 0.5011, 0.5047, 0.9999], ["Ga", 0.6669, 0.8355, 0.9985], ["Ga", 0.4998, 0.0007, 0.0006], ["Ga", 0.6675, 0.3357, 0.0019], ["Ga", 0.8331, 0.6684, 0.0002], ["Ga", 0.8365, 0.1697, 0.9993], ["N", 0.1656, 0.6689, 0.015], ["N", 0.3321, 0.0006, 0.0137], ["N", 0.1634, 0.1665, 0.0133], ["N", 0.3328, 0.5003, 0.0141], ["N", 0.4998, 0.8343, 0.0133], ["N", 0.499, 0.336, 0.0139], ["N", 0.6677, 0.6703, 0.0138], ["N", 0.8335, 0.0009, 0.0128], ["N", 0.668, 0.1674, 0.0138], ["N", 0.8344, 0.5018, 0.0139], ["N", 0.999, 0.8337, 0.0142], ["N", 0.0005, 0.3345, 0.0146], ["Ga", 0.1664, 0.667, 0.0566], ["Ga", 0.3329, 0.9996, 0.0562], ["Ga", 0.1656, 0.1666, 0.0559], ["Ga", 0.3331, 0.4996, 0.0562], ["Ga", 0.5004, 0.8334, 0.056], ["Ga", 0.4997, 0.3342, 0.0563], ["Ga", 0.667, 0.6675, 0.056], ["Ga", 0.8335, 0.0001, 0.0555], ["Ga", 0.6675, 0.1666, 0.0562], ["Ga", 0.8341, 0.5009, 0.0563], ["Ga", 0.9999, 0.8336, 0.0562], ["Ga", 0.0002, 0.3334, 0.0563], ["N", 0.0, 0.5, 0.0701], ["N", 0.1667, 0.8333, 0.0701], ["N", 0.0, 0.0, 0.0701], ["N", 0.1667, 0.3333, 0.0701], ["N", 0.3333, 0.6667, 0.0701], ["N", 0.3333, 0.1667, 0.0701], ["N", 0.5, 0.5, 0.0701], ["N", 0.6667, 0.8333, 0.0701], ["N", 0.5, 0.0, 0.0701], ["N", 0.6667, 0.3333, 0.0701], ["N", 0.8333, 0.6667, 0.0701], ["N", 0.8333, 0.1667, 0.0701], ["Ga", 0.0, 0.5, 0.1125], ["Ga", 0.1667, 0.8333, 0.1125], ["Ga", 0.0, 0.0, 0.1125], ["Ga", 0.1667, 0.3333, 0.1125], ["Ga", 0.3333, 0.6667, 0.1125], ["Ga", 0.3333, 0.1667, 0.1125], ["Ga", 0.5, 0.5, 0.1125], ["Ga", 0.6667, 0.8333, 0.1125], ["Ga", 0.5, 0.0, 0.1125], ["Ga", 0.6667, 0.3333, 0.1125], ["Ga", 0.8333, 0.6667, 0.1125], ["Ga", 0.8333, 0.1667, 0.1125], ["N", 0.1667, 0.6667, 0.1263], ["N", 0.3333, 1.0, 0.1263], ["N", 0.1667, 0.1667, 0.1263], ["N", 0.3333, 0.5, 0.1263], ["N", 0.5, 0.8333, 0.1263], ["N", 0.5, 0.3333, 0.1263], ["N", 0.6667, 0.6667, 0.1263], ["N", 0.8333, 1.0, 0.1263], ["N", 0.6667, 0.1667, 0.1263], ["N", 0.8333, 0.5, 0.1263], ["N", 0.0, 0.8333, 0.1263], ["N", 1.0, 0.3333, 0.1263], ["Ga", 0.1667, 0.6667, 0.1687], ["Ga", 0.3333, 1.0, 0.1687], ["Ga", 0.1667, 0.1667, 0.1687], ["Ga", 0.3333, 0.5, 0.1687], ["Ga", 0.5, 0.8333, 0.1687], ["Ga", 0.5, 0.3333, 0.1687], ["Ga", 0.6667, 0.6667, 0.1687], ["Ga", 0.8333, 1.0, 0.1687], ["Ga", 0.6667, 0.1667, 0.1687], ["Ga", 0.8333, 0.5, 0.1687], ["Ga", 0.0, 0.8333, 0.1687], ["Ga", 1.0, 0.3333, 0.1687], ["N", 0.0, 0.5, 0.1826], ["N", 0.1667, 0.8333, 0.1826], ["N", 0.0, 0.0, 0.1826], ["N", 0.1667, 0.3333, 0.1826], ["N", 0.3333, 0.6667, 0.1826], ["N", 0.3333, 0.1667, 0.1826], ["N", 0.5, 0.5, 0.1826], ["N", 0.6667, 0.8333, 0.1826], ["N", 0.5, 0.0, 0.1826], ["N", 0.6667, 0.3333, 0.1826], ["N", 0.8333, 0.6667, 0.1826], ["N", 0.8333, 0.1667, 0.1826], ["Ga", 0.0, 0.5, 0.225], ["Ga", 0.1667, 0.8333, 0.225], ["Ga", 0.0, 0.0, 0.225], ["Ga", 0.1667, 0.3333, 0.225], ["Ga", 0.3333, 0.6667, 0.225], ["Ga", 0.3333, 0.1667, 0.225], ["Ga", 0.5, 0.5, 0.225], ["Ga", 0.6667, 0.8333, 0.225], ["Ga", 0.5, 0.0, 0.225], ["Ga", 0.6667, 0.3333, 0.225], ["Ga", 0.8333, 0.6667, 0.225], ["Ga", 0.8333, 0.1667, 0.225], ["N", 0.1667, 0.6667, 0.2388], ["N", 0.3333, 1.0, 0.2388], ["N", 0.1667, 0.1667, 0.2388], ["N", 0.3333, 0.5, 0.2388], ["N", 0.5, 0.8333, 0.2388], ["N", 0.5, 0.3333, 0.2388], ["N", 0.6667, 0.6667, 0.2388], ["N", 0.8333, 1.0, 0.2388], ["N", 0.6667, 0.1667, 0.2388], ["N", 0.8333, 0.5, 0.2388], ["N", 0.0, 0.8333, 0.2388], ["N", 1.0, 0.3333, 0.2388], ["H", 0.3333, 1.0, 0.2609], ["H", 0.1667, 0.1667, 0.2609], ["H", 0.3333, 0.5, 0.2609], ["H", 0.5, 0.8333, 0.2609], ["H", 0.6667, 0.6667, 0.2609], ["H", 0.6667, 0.1667, 0.2609], ["H", 0.8333, 0.5, 0.2609], ["H", 0.0, 0.8333, 0.2609], ["H", 1.0, 0.3333, 0.2609], ["O", 0.4954, 0.6891, 0.9148], ["O", 0.0836, 0.3225, 0.7675], ["Ti", 0.4988, 0.1777, 0.9475], ["O", 0.6619, 0.1615, 0.6925], ["O", 0.2801, 0.7558, 0.7608], ["Mg", 0.4903, 0.6803, 0.8303], ["Ti", 0.5655, 0.426, 0.833], ["O", 0.1704, 0.8254, 0.6478], ["O", 0.7341, 0.188, 0.8542], ["Mg", 0.5051, 0.1628, 0.6704], ["O", 0.5123, 0.5028, 0.6461], ["O", 0.0273, 0.2118, 0.9121], ["O", 0.5297, 0.694, 0.7423], ["Ti", 0.4443, 0.735, 0.7711], ["O", 0.9727, 0.6465, 0.7461], ["O", 0.3174, 0.958, 0.698], ["Mg", 0.0053, 0.5225, 0.8889], ["O", 0.1418, 0.8102, 0.9601], ["O", 0.1564, 0.5091, 0.9132], ["O", 0.5021, 0.8297, 0.8587], ["O", 0.5164, 0.2128, 0.9093], ["O", 0.6197, 0.6076, 0.8417], ["Ti", 0.0329, 0.6816, 0.8421], ["Mg", 0.2085, 0.3739, 0.8815], ["Ti", 0.488, 0.3606, 0.8938], ["Mg", 0.375, 0.9609, 0.7406], ["O", 0.6698, 0.1628, 0.7974], ["Mg", 0.326, 0.5052, 0.9389], ["O", 0.8115, 0.7958, 0.9153], ["O", 0.5187, 0.3747, 0.6928], ["O", 0.3314, 0.5596, 0.864], ["O", 0.0071, 0.4986, 0.9608], ["O", 0.6734, 0.4017, 0.8047], ["Ti", 0.2506, 0.2202, 0.8312], ["O", 0.4952, 0.8336, 0.6906], ["O", 0.8681, 0.9781, 0.8715], ["O", 0.1863, 0.9352, 0.7511], ["O", 0.8032, 0.96, 0.6934], ["O", 0.1476, 0.1665, 0.7966], ["Mg", 0.9975, 0.1643, 0.6687], ["O", 0.1742, 0.0542, 0.8492], ["O", 0.6594, 0.8378, 0.9583], ["O", 0.8645, 0.0832, 0.8073], ["O", 0.3042, 0.6579, 0.9619], ["O", 0.1648, 0.3381, 0.9596], ["Ti", 0.3507, 0.7134, 0.8792], ["O", 0.1697, 0.3327, 0.6488], ["Mg", 0.8468, 0.0152, 0.9158], ["Mg", 0.6415, 0.8849, 0.7237], ["Mg", 0.6622, 0.0055, 0.6679], ["O", 0.9954, 0.8512, 0.6942], ["O", 0.6232, 0.3644, 0.863], ["Mg", 0.1686, 0.1712, 0.9363], ["O", 0.6733, 0.8289, 0.6467], ["O", 0.942, 0.7703, 0.8603], ["Ti", 0.7658, 0.3071, 0.8244], ["O", 0.1728, 0.6932, 0.8647], ["Mg", 0.3341, 0.3234, 0.6701], ["O", 0.0852, 0.9703, 0.9083], ["Mg", 0.6955, 0.9953, 0.8628], ["Mg", 0.5301, 0.8881, 0.9321], ["Ti", 0.3366, 0.8251, 0.6749], ["Mg", 0.4974, 0.6658, 0.6683], ["Ti", 0.1236, 0.7613, 0.7672], ["O", 0.5038, 0.5372, 0.9605], ["O", 0.4161, 0.2994, 0.8066], ["Mg", 0.6973, 0.2136, 0.8941], ["O", 0.678, 0.0273, 0.9058], ["Ti", 0.1798, 0.6839, 0.9382], ["O", 0.0624, 0.091, 0.74], ["Mg", 0.005, 0.6595, 0.6699], ["Ti", 0.819, 0.8303, 0.6726], ["Ti", 0.5198, 0.3246, 0.7696], ["Ti", 0.8149, 0.4991, 0.7323], ["Mg", 0.9487, 0.2716, 0.7354], ["O", 0.6485, 0.478, 0.7476], ["O", 0.1876, 0.1334, 0.6917], ["O", 0.326, 0.8001, 0.9149], ["O", 0.6673, 0.346, 0.6479], ["Ti", 0.656, 0.4948, 0.6696], ["O", 0.7938, 0.0874, 0.7481], ["O", 0.8656, 0.3647, 0.9134], ["O", 0.3455, 0.1664, 0.6469], ["O", 0.0111, 0.9819, 0.9589], ["Ti", 0.1207, 0.9917, 0.7173], ["O", 0.5896, 0.8493, 0.7989], ["Mg", 0.8392, 0.4962, 0.9415], ["O", 0.9397, 0.3596, 0.8112], ["O", 0.3877, 0.3426, 0.8589], ["Ti", 0.0167, 0.954, 0.8714], ["O", 0.484, 0.9863, 0.6477], ["O", 0.3397, 0.1713, 0.9604], ["O", 0.1824, 0.6554, 0.6905], ["O", 0.8222, 0.3486, 0.7409], ["O", 0.0224, 0.3342, 0.6953], ["O", 0.9056, 0.5065, 0.8508], ["O", 0.6263, 0.5296, 0.9067], ["O", 0.3285, 0.3434, 0.9122], ["Ti", 0.9813, 0.8182, 0.9357], ["Ti", 0.6995, 0.028, 0.7831], ["Mg", 0.8305, 0.325, 0.6711], ["O", 0.494, 0.1731, 0.7519], ["Ti", 0.0156, 0.2483, 0.8074], ["O", 0.6571, 0.333, 0.9612], ["O", 0.3761, 0.597, 0.7957], ["O", 0.8337, 0.6701, 0.6482], ["O", 0.8311, 0.6654, 0.9599], ["O", 0.5416, 0.951, 0.7517], ["Mg", 0.1692, 0.9963, 0.6608], ["Mg", 0.5028, 0.5173, 0.7238], ["Mg", 0.7468, 0.6737, 0.8761], ["O", 0.9859, 0.9895, 0.6475], ["O", 0.079, 0.7417, 0.8055], ["O", 0.3739, 0.3452, 0.7512], ["O", 0.0032, 0.4905, 0.6494], ["O", 0.6696, 0.6635, 0.6905], ["O", 0.1281, 0.283, 0.8422], ["O", 0.0024, 0.666, 0.9176], ["Mg", 0.6571, 0.1589, 0.7345], ["O", 0.8666, 0.1904, 0.9599], ["O", 0.3339, 0.4957, 0.6922], ["Ti", 0.9927, 0.3252, 0.9363], ["O", 0.3307, 0.6612, 0.6477], ["Ti", 0.6276, 0.6786, 0.9352], ["Ti", 0.1858, 0.2391, 0.7605], ["Ti", 0.176, 0.4897, 0.6767], ["O", 0.8243, 0.5077, 0.6926], ["O", 0.5031, 0.0213, 0.9599], ["O", 0.8342, 0.1637, 0.648]]}, "definitions": "The barrier for holes is the channel's valence edge less the insulator's, and that for electrons is the insulator's conduction edge less the channel's. By our own rule, the glass's valence edge passes over one filled level for every 20 anions, which in oxides usually puts it 0.2 to 0.7 eV under the highest, and with nitrogen can put it further. Its conduction edge passes over up to as many empty levels that are spread over fewer than ten atoms.", "run_times": ["r²SCAN and HSE06 on the channel's crystal (4 atoms): 11 s on 16 vCPUs (Intel Xeon).", "melt, quench and vibrations of the glass with PET-MAD, 6 runs (115 atoms): 2,374 to 3,459 s each on 4 vCPUs (AMD EPYC).", "r²SCAN relaxation of the glass in the DFT code, 6 runs (115 atoms): 113 to 442 s each on 16 vCPUs (AMD EPYC, Intel Xeon).", "levels of the glass in the DFT code, once with HSE06 and twice with dielectric-dependent PBE0, 6 runs (115 atoms): 313 to 863 s each on 16 vCPUs (AMD EPYC, Intel Xeon).", "melt and quench of the insulator on the channel with PET-MAD, 10 runs (297 atoms): 1,488 to 5,029 s each on 16 vCPUs (AMD EPYC, Intel Xeon).", "r²SCAN relaxation of the stack in the DFT code, 10 runs (387 atoms): 340 to 1,315 s each on 16 vCPUs (AMD EPYC, Intel Xeon)."]}